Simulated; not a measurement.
{"film": "amorphous Hf₂Si₂O₅N₂", "gas": "He", "method": "Plane-wave PAW DFT in VASP 6.6.1, at Γ, in fixed periodic cells with one neutral molecule or atom of the gas. The learned potential PET-MAD-S 1.6, with D3, proposed the sites and paths, and chose the optimiser's steps. Any structure here was then relaxed on r²SCAN+rVV10's own forces, with a cutoff of 400 eV and VASP's standard PAW datasets for most non-metals. Those settings also gave the vibrations, and leave multiple bonds such as N₂'s about 1% too long. Energies are single points at those structures, with more accurate datasets and a cutoff of 600 eV, in r²SCAN+rVV10, rev-vdW-DF2, PBE0-D3(BJ) and r²SCAN. The last lacks long-range dispersion, and any of them may prefer another site or path than the first's. Spin is assumed to be absent. Energies have no zero-point or thermal term, unless they say so.", "cells": "The film is modelled by 6 periodic cells, with no surface, which were chosen from 12 for a low energy, a wide gap and few dangling bonds. First the learned potential PET-MAD-S 1.6 quenched them from the melt at a median of about 70 K/ps, with springs to keep hot anions from pairing. r²SCAN, in an earlier build of our DFT code, then aged each by keeping whichever of over 100 local disturbances lowered it, and r²SCAN+rVV10 relaxed it to zero stress. This case tried 5 of them, with their atoms relaxed again in VASP.", "check_against_measurements": "This case has no verdict of its own. r²SCAN+rVV10's medians, with zero-point energy, were compared with measurements by marks that were set beforehand. Plain, melt-quenched amorphous SiO₂ passes, against silica glass. For He, Ne, H₂, O₂, Ar and N₂ the barriers to diffusion are off by 0.11 eV (14%) on average, and the permeabilities, at 200 to 1,000 °C, by a factor of 5. With Kr too, the permeabilities' activation energies are off by 0.16 eV (19%). Ar's barriers are too high, and O₂'s and N₂'s too low. SiO₂ of ordinary density that was built by bond switching is too open: its permeabilities are about 30 times too high, and their activation energies just miss their mark of 25%. A looser set of four barriers to diffusion, whose real films may differ from these cells, is off by 44%, and misses its mark of 35%. He's in amorphous ZrSiO₄ is within 1%, and water's is too low by under 10% in SiO₂ and by about a quarter in porous SiCOH, but H₂'s in hydrogenated carbon is six times too high. Against membranes that probably have pores or defects, with no mark, the activation energies of He and H₂ in SiC:H are six to eight times too high, and in the most methylated SiCOH, He's is about 20% too high and CO₂'s a third of the measured one. So a deposited film may pass a gas far more easily than these cells do.", "known_errors": "These are of the barrier to permeation in r²SCAN+rVV10, with percentages of the values' mean size. A case's cells scatter by 0.42 eV (37%) on average, as a standard deviation, so a median of five is itself rough. In cells of 22 films, nearly all of light elements, eight k-points or single points in a second code (our DFT code) each moved it by under 0.01 eV (under 1%) on average. Relaxing at the final settings moved it by 0.02 eV (1%), mostly through one cell that fell by a fifth. In the learned potential, eight copies of the cell with one molecule lowered it by 0.04 eV (3%) on average, and by up to 0.12 eV, in the 20 that converged. A harder search from another seed gave the same value, to 0.03 eV, in 24 of 28 cells, a lower one in two, a higher one in one, and no path in one. ", "film_alone": {"atoms_in_a_cell": {"Hf": 20, "N": 20, "O": 50, "Si": 20}, "density_g_per_cm3": 6.2, "median_gap_at_Γ_eV": {"r²SCAN+rVV10": 3.24, "rev-vdW-DF2": 2.83, "PBE0-D3(BJ)": 5.04, "r²SCAN": 3.29}}, "definitions": "A cell's path is the lowest that was found on which the gas can go on without end, in any one direction, through the periodic film. A window is a narrow place between two voids, and a top is a maximum of the energy along a path. The barrier to permeation is the highest top's energy minus the free gas's, and is negative where the whole path lies below that. The barrier to diffusion is that top's energy minus the cell's lowest site's, for a gas that has come to equilibrium among the sites. The gas has to stay whole, with no new covalent bond, though it may bind to a metal's ion, and H₂O, NH₃, HF and H₂ to any cation. Nothing here includes pinholes, cracks, grain boundaries, pores wider than a cell or transport after a reaction, any of which can carry far more in a real film. The potential searched the windows, dropping any hop in which the gas reacts, and it alone shows that a path joins up. DFT converged those of its tops that could be the highest, and their rivals, and then relaxed to both sides of the highest. A ring is a loop of the film's bonds at that top. The gas is followed in straight lines from the top to the minima on both sides, and may cross the smallest ring well before or after the top, which counts only if that ring is still whole. A larger ring is also named if one was found around the gas at the top. A top's lowest vibration is taken for the one along the path, and is left out. The gas's vibrations are harmonic, with the film held. One whose force constant is negative or under 0.05 eV/Å² is listed as soft, and is raised to that wherever it's used. The film's strain energy is that of its atoms as they stand, with the gas taken away, minus the relaxed film's. Two of the film's atoms count as bonded up to 0.33 Å beyond their covalent radii's sum, but not a metal to a metal, Si or Ge, nor two cations that only share an edge. A bond is listed as broken or made only if their distance also changes by more than 0.5 Å.", "cells_with_a_value": 5, "doubts": ["Some of these results are doubtful; see the notes after them."], "median_barrier_to_permeation_eV": {"r²SCAN+rVV10": 0.85, "rev-vdW-DF2": 0.92, "PBE0-D3(BJ)": 0.81, "r²SCAN": 0.9}, "methods_with_dispersion_agree_on_that": {"on_the_sign": true, "spread_eV": 0.11, "as_a_percent_of_r²SCAN+rVV10's": 13}, "median_barrier_to_diffusion_eV": {"r²SCAN+rVV10": 0.86, "rev-vdW-DF2": 0.92, "PBE0-D3(BJ)": 0.83, "r²SCAN": 0.86}, "r²SCAN+rVV10's_medians_with_the_gas's_zero-point_energy_eV": {"permeation": 0.91, "diffusion": 0.9}, "rough_permeability": {"about": "By transition-state theory at each cell's highest top alone: (kT/h) × (q_top/q_gas) × exp(−E/kT) × L²/(3V) ÷ RT. E is the barrier to permeation with no zero-point energy, L the path's repeat and V the cell's volume. q_top is the partition function of the gas's vibrations there, less the lowest, and q_gas the free ideal gas's in a unit volume, both from the bottoms of their wells. Every method takes r²SCAN+rVV10's vibrations. For a dilute gas, the flux through a film is this times the difference in pressure, divided by the thickness. It leaves out other paths and tops, tunnelling, the film's own motion and any change in the film on heating. It's therefore uncertain by a power of ten at best, and by many where the barrier is high, the film is cold or the cells differ.", "median_log10_of_mol_per_m_s_Pa": {"25 °C": {"r²SCAN+rVV10": -28.4, "rev-vdW-DF2": -29.6, "PBE0-D3(BJ)": -27.7, "r²SCAN": -29.2}, "200 °C": {"r²SCAN+rVV10": -22.8, "rev-vdW-DF2": -23.6, "PBE0-D3(BJ)": -22.4, "r²SCAN": -23.4}, "400 °C": {"r²SCAN+rVV10": -20.0, "rev-vdW-DF2": -20.5, "PBE0-D3(BJ)": -19.7, "r²SCAN": -20.4}, "900 °C": {"r²SCAN+rVV10": -17.2, "rev-vdW-DF2": -17.5, "PBE0-D3(BJ)": -17.0, "r²SCAN": -17.4}}, "r²SCAN+rVV10's_in_each_cell": {"25 °C": [-41.9, -37.4, -23.5, -28.4, -24.1], "200 °C": [-31.3, -28.6, -19.8, -22.8, -20.1], "400 °C": [-26.0, -24.1, -17.9, -20.0, -18.1], "900 °C": [-20.6, -19.6, -15.9, -17.2, -16.0]}}, "by_cell": {"cell 1": {"search": "The potential tried 74 windows and relaxed 29 hops among 22 sites, in 14,765 force calls. The path repeats after 15.3 Å. DFT was run at 1 of its 6 tops, and at 2 of rival paths.", "highest_top": {"energy_above_the_free_gas_eV": {"r²SCAN+rVV10": 1.64, "rev-vdW-DF2": 1.67, "PBE0-D3(BJ)": 1.65, "r²SCAN": 1.71}, "r²SCAN+rVV10": {"it_is": "a converged saddle", "zero-point_energy_above_the_free_gas's_eV": 0.09, "gas's_wavenumbers_per_cm": [610, 810], "nearest_contacts_Å": "He···O 2.06, He···Si 2.08, He···O 2.09, He···N 2.25, He···Si 2.31, He···N 2.32", "gas's_Bader_charge": -0.06, "from_its_centre_to_the_untouched_film's_nearest_atom_Å": 1.84, "film's_largest_move_Å": "O 0.26", "film's_strain_energy_eV": 0.31, "film's_bonds_changed": "none", "film's_atoms_within_4_Å_of_that_centre": "O -2.04 0.19 0.23; Si 0.69 -0.85 -1.77; O 0.13 1.51 1.43; N 2.03 -0.64 -0.73; Si -1.41 1.08 1.47; N -0.69 -1.77 -1.34; Hf 2.07 0.86 0.75; O 0.34 0.67 -2.39; O 0.02 -2.13 1.48; Hf -1.74 -1.97 0.48; N 2.45 -0.67 1.99; O -1.93 0.16 2.72; Hf 2.45 -2.24 0.66; O -2.35 2.43 1.36; O 2.62 1.89 -1.72; Si 1.33 1.90 -2.94; O 1.31 -1.73 -3.07; O 2.15 2.99 0.82; N -0.98 3.71 -0.57"}}, "barrier_to_diffusion_eV": {"r²SCAN+rVV10": 1.58, "rev-vdW-DF2": 1.57, "PBE0-D3(BJ)": 1.57, "r²SCAN": 1.58}, "the_step_across_that_top_in_r²SCAN+rVV10": {"gas's_move_Å": 4.3, "film's_largest_move_Å": 0.5, "smallest_ring_found_that_the_gas_passes_through": "Hf₂Si₂N₂O₂", "top_above_the_minima_on_its_two_sides,_at_the_relaxations'_settings_eV": [1.01, 1.46]}}, "cell 2": {"search": "The potential tried 73 windows and relaxed 24 hops among 24 sites, in 14,340 force calls. The path repeats after 11.0 Å. DFT was run at 1 of its 3 tops, and at 1 of rival paths.", "highest_top": {"energy_above_the_free_gas_eV": {"r²SCAN+rVV10": 1.36, "rev-vdW-DF2": 1.39, "PBE0-D3(BJ)": 1.36, "r²SCAN": 1.42}, "r²SCAN+rVV10": {"it_is": "a converged saddle", "zero-point_energy_above_the_free_gas's_eV": 0.08, "gas's_wavenumbers_per_cm": [590, 760], "nearest_contacts_Å": "He···O 2.06, He···O 2.11, He···N 2.15, He···O 2.31, He···Hf 2.33, He···O 2.45", "gas's_Bader_charge": -0.05, "from_its_centre_to_the_untouched_film's_nearest_atom_Å": 1.87, "film's_largest_move_Å": "N 0.22", "film's_strain_energy_eV": 0.23, "film's_bonds_changed": "none", "film's_atoms_within_4_Å_of_that_centre": "O -2.04 -0.05 0.30; O 0.59 -0.17 2.02; N 1.65 0.73 -1.18; O -0.64 -0.98 -1.99; Hf 1.96 0.88 0.91; O -0.71 -2.31 0.41; Si -2.08 -0.67 -1.20; Si 0.86 -0.24 -2.33; Hf -1.16 -1.20 2.02; N 1.17 2.60 1.51; O -2.63 0.70 -1.94; N -1.75 2.54 1.40; Hf -2.97 2.02 -0.26; Si -0.30 3.41 1.28; N 1.59 -1.68 -2.85; O -2.94 -2.03 -1.30; N 0.67 0.93 -3.64; Si -0.34 -3.83 0.05; O 0.33 -2.48 2.94; Hf 1.99 2.37 -2.33"}}, "barrier_to_diffusion_eV": {"r²SCAN+rVV10": 1.41, "rev-vdW-DF2": 1.44, "PBE0-D3(BJ)": 1.42, "r²SCAN": 1.42}, "the_step_across_that_top_in_r²SCAN+rVV10": {"gas's_move_Å": 5.9, "film's_largest_move_Å": 0.1, "smallest_ring_found_that_the_gas_passes_through": "Hf₂Si₂NO₃", "top_above_the_minima_on_its_two_sides,_at_the_relaxations'_settings_eV": [1.1, 1.42]}}, "cell 3": {"search": "The potential tried 71 windows and relaxed 14 hops among 20 sites, in 6,735 force calls. The path repeats after 11.2 Å. DFT was run at 2 of its 4 tops, and at 0 of rival paths.", "highest_top": {"energy_above_the_free_gas_eV": {"r²SCAN+rVV10": 0.56, "rev-vdW-DF2": 0.63, "PBE0-D3(BJ)": 0.53, "r²SCAN": 0.62}, "r²SCAN+rVV10": {"it_is": "a converged saddle", "zero-point_energy_above_the_free_gas's_eV": 0.06, "gas's_wavenumbers_per_cm": [420, 570], "nearest_contacts_Å": "He···O 2.17, He···O 2.22, He···N 2.33, He···N 2.74, He···N 2.74, He···Si 2.82", "gas's_Bader_charge": -0.03, "from_its_centre_to_the_untouched_film's_nearest_atom_Å": 1.98, "film's_largest_move_Å": "O 0.19", "film's_strain_energy_eV": 0.09, "film's_bonds_changed": "none", "film's_atoms_within_4_Å_of_that_centre": "O 1.33 -0.87 1.48; O -0.46 -0.74 -2.04; N -1.12 1.99 -0.43; N -0.66 -2.62 0.43; N 0.03 1.56 2.25; Si -0.46 2.58 1.04; Si 0.82 -2.40 1.25; Si 0.97 0.23 2.65; Si -0.16 2.49 -1.80; Hf -1.33 -2.42 -1.56; O 1.48 2.45 -1.88; Si -0.11 -0.01 -3.43; Si -2.88 1.82 -0.52; O 2.72 2.18 0.43; O -2.35 -1.41 2.25; Si -2.26 -2.51 1.11; O -3.40 0.35 -0.98; N -0.56 1.66 -3.25; O 1.52 -0.10 -3.50; O 0.65 3.80 0.67; O 0.09 -0.38 3.90"}}, "barrier_to_diffusion_eV": {"r²SCAN+rVV10": 0.55, "rev-vdW-DF2": 0.59, "PBE0-D3(BJ)": 0.52, "r²SCAN": 0.55}, "the_step_across_that_top_in_r²SCAN+rVV10": {"gas's_move_Å": 3.3, "film's_largest_move_Å": 0.1, "smallest_ring_found_that_the_gas_passes_through": "HfSi₅N₄O₂", "top_above_the_minima_on_its_two_sides,_at_the_relaxations'_settings_eV": [0.28, 0.46]}}, "cell 4": {"search": "The potential tried 71 windows and relaxed 24 hops among 24 sites, in 9,792 force calls. The path repeats after 11.1 Å. DFT was run at 2 of its 4 tops, and at 0 of rival paths.", "highest_top": {"energy_above_the_free_gas_eV": {"r²SCAN+rVV10": 0.85, "rev-vdW-DF2": 0.92, "PBE0-D3(BJ)": 0.81, "r²SCAN": 0.9}, "r²SCAN+rVV10": {"it_is": "a converged saddle", "zero-point_energy_above_the_free_gas's_eV": 0.06, "gas's_wavenumbers_per_cm": [410, 620], "nearest_contacts_Å": "He···O 2.08, He···O 2.24, He···N 2.36, He···Hf 2.56, He···Si 2.79, He···N 2.87", "gas's_Bader_charge": -0.04, "from_its_centre_to_the_untouched_film's_nearest_atom_Å": 1.93, "film's_largest_move_Å": "O 0.29", "film's_strain_energy_eV": 0.19, "film's_bonds_changed": "none", "film's_atoms_within_4_Å_of_that_centre": "O 0.74 -0.89 -1.73; O -0.99 2.00 0.21; N -0.22 -0.74 2.23; Hf -1.35 1.09 1.89; Si 1.95 -1.73 -1.00; N 2.79 -0.67 0.06; Hf -1.84 1.85 -1.53; Hf 0.10 -2.64 1.55; O -0.60 0.98 -3.02; Si 0.22 -0.45 -3.19; N 1.22 -3.03 -0.19; Si 0.92 -0.08 3.30; O 0.36 1.51 3.28; O -3.24 0.26 -1.65; Hf 3.40 1.32 -0.46; N -3.30 0.75 1.53; O -2.29 -2.30 -1.93; O 2.53 0.25 2.88"}}, "barrier_to_diffusion_eV": {"r²SCAN+rVV10": 0.86, "rev-vdW-DF2": 0.92, "PBE0-D3(BJ)": 0.83, "r²SCAN": 0.86}, "the_step_across_that_top_in_r²SCAN+rVV10": {"gas's_move_Å": 3.9, "film's_largest_move_Å": 0.1, "smallest_ring_found_that_the_gas_passes_through": "Hf₃Si₂N₂O₃", "top_above_the_minima_on_its_two_sides,_at_the_relaxations'_settings_eV": [0.71, 0.68]}}, "cell 5": {"search": "The potential tried 71 windows and relaxed 15 hops among 18 sites, in 7,113 force calls. The path repeats after 11.6 Å. DFT was run at 3 of its 5 tops, and at 0 of rival paths.", "highest_top": {"energy_above_the_free_gas_eV": {"r²SCAN+rVV10": 0.6, "rev-vdW-DF2": 0.68, "PBE0-D3(BJ)": 0.59, "r²SCAN": 0.66}, "r²SCAN+rVV10": {"it_is": "a converged saddle", "zero-point_energy_above_the_free_gas's_eV": 0.06, "gas's_wavenumbers_per_cm": [360, 590], "nearest_contacts_Å": "He···O 2.19, He···O 2.21, He···Hf 2.34, He···O 2.34, He···O 2.58, He···O 2.60", "gas's_Bader_charge": -0.03, "from_its_centre_to_the_untouched_film's_nearest_atom_Å": 1.97, "film's_largest_move_Å": "O 0.25", "film's_strain_energy_eV": 0.14, "film's_bonds_changed": "none", "film's_atoms_within_4_Å_of_that_centre": "O 1.36 -1.68 -0.39; O -1.15 1.73 0.76; Hf -0.41 1.99 -1.15; O -1.61 -1.22 1.18; O -2.13 -0.62 -1.31; O 1.43 1.36 -1.70; Hf 2.57 -0.24 -0.93; Si -2.07 -1.89 -0.26; O 2.80 1.04 0.65; O -0.93 -2.94 -0.69; Si 0.67 -3.01 -1.02; Si -0.34 2.89 1.53; N 0.71 3.30 0.24; N -1.25 1.14 -3.21; Si -1.94 -1.60 2.71; O 0.88 2.55 2.66; O 0.79 -2.81 -2.67; O -2.70 2.58 -1.37"}}, "barrier_to_diffusion_eV": {"r²SCAN+rVV10": 0.63, "rev-vdW-DF2": 0.71, "PBE0-D3(BJ)": 0.62, "r²SCAN": 0.63}, "the_step_across_that_top_in_r²SCAN+rVV10": {"gas's_move_Å": 3.3, "film's_largest_move_Å": 0.2, "smallest_ring_found_that_the_gas_passes_through": "Hf₂Si₆NO₇", "top_above_the_minima_on_its_two_sides,_at_the_relaxations'_settings_eV": [0.63, 0.02]}}}, "notes_on_the_results": {"doubts": ["At cell 1's lowest site, the relaxation stopped at its limit, with forces of up to 0.04 eV/Å."]}, "run_times": ["r²SCAN+rVV10 relaxation and vibrations of the free gas, in VASP (1 atoms): 45 s on 16 vCPUs (AMD EPYC).", "single points in r²SCAN+rVV10, then rev-vdW-DF2, then r²SCAN, then PBE0-D3(BJ), in VASP, 16 runs (1 to 111 atoms): 185 to 4,145 s each on 16 vCPUs (AMD EPYC, Intel Xeon).", "r²SCAN+rVV10 relaxation of the film alone, in VASP, 5 runs (110 atoms): 228 to 423 s each on 16 vCPUs (AMD EPYC, Intel Xeon).", "the search for sites and paths with the learned potential PET-MAD-S 1.6, 5 runs (111 atoms): 984 to 2,233 s each on 16 vCPUs (AMD EPYC, Intel Xeon).", "r²SCAN+rVV10 relaxation of the gas at a site, in VASP, 20 runs (111 atoms): 177 to 2,922 s each on 16 vCPUs (AMD EPYC, Intel Xeon).", "r²SCAN+rVV10 search for the saddle at a top, in VASP, 12 runs (111 atoms): 367 to 881 s each on 16 vCPUs (AMD EPYC, Intel Xeon).", "r²SCAN+rVV10 relaxations from both sides of the highest top, in VASP, 5 runs (111 atoms): 937 to 2,055 s each on 16 vCPUs (AMD EPYC, Intel Xeon).", "single points in r²SCAN+rVV10, in VASP, 10 runs (110 atoms): 289 to 617 s each on 16 vCPUs (AMD EPYC, Intel Xeon).", "r²SCAN+rVV10 vibrations of the gas in the held film, in VASP, 10 runs (111 atoms): 383 to 707 s each on 16 vCPUs (AMD EPYC, Intel Xeon)."]}